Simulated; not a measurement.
{"formula": "InAs", "crystal": "InAs", "space_group": "F-43m", "property": "how much a point defect lowers the lattice thermal conductivity", "of": {"defect": "Fe between the atoms", "charge": 2, "unpaired_electrons": 4, "masses_amu": {"Fe": 55.8}, "1e20_per_cm3_as_percent_of_the_atoms": 0.29}, "method": {"programs": "VASP 6.6.1, with our own scripts for the relaxations and force constants", "steps": ["The defect's spin and starting structure were taken from a separate search of ours in VASP, among several structures. By that search's energies in r²SCAN+rVV10, set against HSE06's band edges, this is its stable charge for Fermi levels from 0 to 0.41 eV above the valence-band top, in a gap of 0.43 eV.", "The aim was to relax it in r²SCAN in supercells of 64 and 216 sites, and in HSE06 and PBEsol in 64, in a uniform background charge, and to take its force constants from moving the nearby atoms by ±0.02 Å, for its scattering of phonons. The runs have a cutoff of 420 eV and one k-point, away from Γ, but for r²SCAN's relaxation in the small supercell, which has 4 symmetric ones."], "sites_in_the_supercells": {"small": 64, "large": 216}}, "no_result": "Its force constants in r²SCAN, in the small supercell, leave one distortion unstable, but relaxing along that gained under 1 meV. So either its well is too flat for these force constants to resolve, or the single k-point has softened it, and no harmonic scattering rates can be given.", "structure": {"host": {"cell_in_Å": {"r²SCAN": {"a": 6.131}, "HSE06": {"a": 6.109}, "PBEsol": {"a": 6.123}}, "sites_in_r²SCAN": [["In", "4a", 0.0, 0.0, 0.0], ["As", "4c", 0.25, 0.25, 0.25]], "starting_structure": "a measured one from the Crystallography Open Database"}}, "notes": ["VASP prints its BRMIX warning once in a charged cell's first, rough run, since that starts from neutral atoms' density. That one is harmless."], "run_times": ["r²SCAN relaxation in VASP, 5 runs (65 atoms): 678 to 3,666 s each on 32 vCPUs (AMD EPYC, Intel Xeon).", "r²SCAN relaxation in VASP, 2 runs (65 atoms): 559 to 1,050 s each on 16 vCPUs (AMD EPYC, Intel Xeon).", "r²SCAN force constants in VASP, 2 runs (65 atoms): 2,307 to 6,149 s each on 16 vCPUs (AMD EPYC, Intel Xeon).", "the change in the force constants, and the supercell's stability: 2 s on 4 vCPUs (AMD EPYC)."]}